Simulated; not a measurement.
{"title": "On ZnF₂(110) with one added ZnF₂ unit, one Zn atom takes 1 acac in exchange for the surface's halide", "sort": "ligand exchange", "process": "A model of a step in thermal atomic layer etching. Materials and reagents are varied systematically, so this pair needn't be a known or workable etch.", "surface": "ZnF₂(110) with one added ZnF₂ unit. The reacting atom is the added Zn. It starts with 5 F as neighbours, of which no F is terminal.", "notation": "Each energy is that of its equation's right side less the left, so it's negative where energy is released. What isn't in square brackets is a gas. acac is acetylacetonate.", "series": [{"series": "On fluorides and fluorinated surfaces, a metal atom takes 1 acac in exchange for the surface's halide", "what_changes": "the surface", "here": "ZnF₂(110) with one added ZnF₂ unit"}, {"series": "On surfaces of ZnF₂, a metal atom takes 1 acac in exchange for the surface's halide", "what_changes": "the face or the site", "here": "ZnF₂(110) with one added ZnF₂ unit"}, {"series": "On ZnF₂(110) with one added ZnF₂ unit, one Zn atom takes 1 of an anionic ligand in exchange for the surface's halide", "what_changes": "the ligand", "here": "acac"}, {"series": "On ZnF₂(110) with one added ZnF₂ unit, one Zn atom takes one acac after another", "what_changes": "their number", "here": 1}], "method": {"slab": "The slab was cut from the crystal, at r²SCAN+rVV10's lattice, as a stoichiometric and nonpolar one whose ending the learned potential PET-MAD chose. Both its sides were relaxed in r²SCAN+rVV10 before its lowest atoms were held. One formula unit was then put on top, in the lowest place that the potential found, as a model of a rough surface. For this record DFT relaxed all but the 40 held atoms of the slab's 147 (Zn₄₉F₉₈), in a periodic cell of 13.24 by 14.13 Å at 62° (1.65 nm²) that is 30 Å high.", "dft": "Plane-wave PAW DFT in our DFT code, with a cutoff of 570 eV (around which the plane waves fade out), the Γ point alone, Gaussian smearing of 0.02 eV and a dipole correction. Each gas is one molecule in a box, at the same cutoff. Structures were converged on r²SCAN+rVV10's own forces, to 0.03 eV/Å unless a doubt says otherwise, by our optimiser, in which a learned potential only chooses the next point. Each energy is then a single point with a search for lower electronic states, magnetic ones included. The values in HSE06-D3(BJ), rev-vdW-DF2, RPBE and ωB97M-V are such single points on r²SCAN+rVV10's structures, and not those methods' own minima or saddles. RPBE has no dispersion term, so can put a state that dispersion binds, as it does a large adsorbed molecule, far too high.", "search": "Each changed surface was searched with the potential PET-MAD-S 1.6, learned from r²SCAN without spin, with D3(BJ) added, in 144 to 480 relaxations from random starts, short hot dynamics, ligands placed anew and hops of anions. Only forms in which every ligand is whole and bonded to the reacting atom, and no other metal atom has moved by over 1.6 Å, were counted. Those counts include a deeper search, from new starts and with more moves of anions, for the surface without its Zn atom and 2 F. The vacancy was also searched without the limit on moves, which gained 0.1 eV at most. Molecules' shapes and spins were searched with the learned potential OrbMol-v2. DFT relaxed the lowest one or few of each, and its own lowest is given. A lower form may exist.", "crystal": "The bulk crystal is ZnF₂ in the space group P4_2/mnm, relaxed in r²SCAN+rVV10, with a 5×5×7 mesh of k-points."}, "known_errors": ["This sort missed our check against the temperatures at which chlorosilanes and TiCl₄ begin to etch fluoride powders, which tests only an order. Over 17 cases, the energy of an atom's whole removal from one flat face in r²SCAN+rVV10 put 28 of 38 like pairs (74%) in the measured order, where the mark was 75% and chance gives 50%. Those cases rest on seven slabs, and no other ligand or sort of surface was tested.", "A search with twice the effort and another seed led DFT to a form of one of the changed surfaces over 0.1 eV lower in 11 of 46 repeated cases (by up to 1.33 eV). Those repeats were made without any deeper search. On halides, slabs with 1.5 to 2.1 times the atoms changed 12 cases' energies by 0.076 eV on average (2.1% of their mean size), and by at most 0.22. VASP, on the same structures and where it found the same total moments, changed 26 cases' energies by 0.035 eV on average (1.3% of their mean size), and by at most 0.18. A finer k-mesh changed 24 cases' energies by 0.007 eV on average (0.2% of their mean size), and by at most 0.08.", "With two or more ligands on the atom, one search alone can miss a far lower form. ", "Molecules and crystals passed our check of the changes between like cases, against measured or tabulated enthalpies, which include the vibrations that these energies lack. r²SCAN+rVV10's mean errors, with their shares of the enthalpies' mean size, were 0.17 eV (5%) for 19 sublimations of halides, 0.10 eV (9%) for 13 gaseous dimers and adducts, 0.31 eV (33%) for 9 gas reactions that each exchange two to four F for Cl (half of it from InF₃ alone) and 0.33 eV (35%) for 4 reactions that form gaseous acetylacetonates. In the first two groups its values mostly lie above the enthalpies. On r²SCAN+rVV10's structures the four shares were 4, 8, 50 and 52% in HSE06-D3(BJ); 11, 10, 39 and 46% in rev-vdW-DF2; 43, 42, 41 and 53% in RPBE; 4, 5, 35 and 24% in ωB97M-V.", "Energies are electronic ones, extrapolated to no smearing, with no zero-point, thermal or entropy terms and no spin–orbit coupling. They hold for this slab and coverage, and the slab's size wasn't varied for this case.", "These are differences between minima. No barrier was calculated, nor any decomposition of the ligands, and each gas is the one written molecule, though some would condense or form larger ones."], "values": [{"quantity": "energy to take up the last ligand from its acid", "definition": "[the starting surface] + Hacac → [the surface with 1 acac on its Zn atom and 1 F fewer] + HF", "eV": {"r²SCAN+rVV10": -0.94, "HSE06-D3(BJ)": -0.96, "rev-vdW-DF2": -0.84, "RPBE": -0.33, "ωB97M-V": -0.98}, "agreement": "The 4 methods with dispersion agree on the sign, and span 0.14 eV, or 15% of r²SCAN+rVV10's value. RPBE, without dispersion, has the same sign as r²SCAN+rVV10."}, {"quantity": "energy for the atom to leave with its ligands", "definition": "[the surface with 1 acac on its Zn atom and 1 F fewer] → [the surface without its Zn atom and 2 F] + ZnF(acac)", "eV": {"r²SCAN+rVV10": 2.95, "HSE06-D3(BJ)": 2.56, "rev-vdW-DF2": 2.25, "RPBE": 0.78, "ωB97M-V": 2.8}, "agreement": "The 4 methods with dispersion agree on the sign, and span 0.70 eV, or 24% of r²SCAN+rVV10's value. RPBE, without dispersion, has the same sign as r²SCAN+rVV10."}, {"quantity": "energy for the atom to leave as its plain halide", "definition": "[the starting surface] → [the surface without its Zn atom and 2 F] + ZnF₂", "eV": {"r²SCAN+rVV10": 2.56, "HSE06-D3(BJ)": 2.16, "rev-vdW-DF2": 1.79, "RPBE": 0.72, "ωB97M-V": 2.41}, "agreement": "The 4 methods with dispersion agree on the sign, and span 0.77 eV, or 30% of r²SCAN+rVV10's value. RPBE, without dispersion, has the same sign as r²SCAN+rVV10."}, {"quantity": "energy of the whole removal from this site", "definition": "[the starting surface] + Hacac → [the surface without its Zn atom and 2 F] + ZnF(acac) + HF", "eV": {"r²SCAN+rVV10": 2.02, "HSE06-D3(BJ)": 1.6, "rev-vdW-DF2": 1.4, "RPBE": 0.45, "ωB97M-V": 1.82}, "agreement": "The 4 methods with dispersion agree on the sign, and span 0.62 eV, or 31% of r²SCAN+rVV10's value. RPBE, without dispersion, has the same sign as r²SCAN+rVV10."}, {"quantity": "energy of the whole removal from the bulk crystal", "definition": "[one Zn atom's share of the bulk crystal] + Hacac → ZnF(acac) + HF", "eV": {"r²SCAN+rVV10": 2.31, "HSE06-D3(BJ)": 2.02, "rev-vdW-DF2": 1.78, "RPBE": 1.0, "ωB97M-V": 2.14}, "agreement": "The 4 methods with dispersion agree on the sign, and span 0.53 eV, or 23% of r²SCAN+rVV10's value. RPBE, without dispersion, has the same sign as r²SCAN+rVV10."}, {"quantity": "energy to take up the last ligand from another reagent", "definition": "[the starting surface] + Sn(acac)₂ → [the surface with 1 acac on its Zn atom and 1 F fewer] + SnF(acac)", "eV": {"r²SCAN+rVV10": -1.16, "HSE06-D3(BJ)": -1.19, "rev-vdW-DF2": -1.11, "RPBE": -0.89, "ωB97M-V": -1.13}, "agreement": "The 4 methods with dispersion agree on the sign, and span 0.08 eV, or 7% of r²SCAN+rVV10's value. RPBE, without dispersion, has the same sign as r²SCAN+rVV10."}, {"quantity": "energy of the whole removal from this site by that reagent", "definition": "[the starting surface] + Sn(acac)₂ → [the surface without its Zn atom and 2 F] + ZnF(acac) + SnF(acac)", "eV": {"r²SCAN+rVV10": 1.79, "HSE06-D3(BJ)": 1.37, "rev-vdW-DF2": 1.14, "RPBE": -0.11, "ωB97M-V": 1.67}, "agreement": "The 4 methods with dispersion agree on the sign, and span 0.65 eV, or 36% of r²SCAN+rVV10's value. RPBE, without dispersion, has the opposite sign to r²SCAN+rVV10."}], "states": {"about": "All of these are r²SCAN+rVV10's, unless a key names another method. An atom's number is its place in the cell, and a bonded neighbour is any atom within about 1.3 times the sum of the covalent radii. A slab's gap and edges are those of the whole thin slab at its k-points, surface states and underside included, so they aren't the material's own. Where a molecule has no bound empty level, its LUMO is a state of its box. The dipole is the whole cell's, and is positive where its positive end is on top. Numbers differ from state to state. Positions are those of the reacting atom, its ligands and their bonded neighbours, or of the atoms around a vacancy, with the vacuum along +z.", "each": [{"state": "the starting surface", "formula": "Zn₄₉F₉₈", "bonded_neighbours_Å": {"Zn145": "F146 1.90, F147 1.90, F131 2.05, F130 2.05, F100 2.15"}, "bonds_that_tie_it_to_the_surface_Å": {"Zn145": [1.9, 1.9, 2.05, 2.05, 2.15]}, "bader_charges_e": {"Zn145": 1.5}, "gap_eV": {"r²SCAN+rVV10": 3.8, "HSE06-D3(BJ)": 5.57}, "band_edges_from_the_vacuum_eV": {"r²SCAN+rVV10": {"highest_filled": -8.2, "lowest_empty": -4.39}, "HSE06-D3(BJ)": {"highest_filled": -9.48, "lowest_empty": -3.92}}, "dipole_e_Å": 0.12, "positions_Å": "F100 11.35 7.80 13.61; F130 13.14 6.45 15.10; F131 13.14 9.15 15.11; Zn145 11.72 7.80 15.73; F146 10.47 6.38 15.80; F147 10.47 9.23 15.80"}, {"state": "the surface with 1 acac on its Zn atom and 1 F fewer", "formula": "Zn₄₉C₅H₇O₂F₉₇", "other_starts_relaxed_by_dft_lie_higher_by_eV": [0.0], "bonded_neighbours_Å": {"Zn145": "O147 1.90, O153 2.04, F146 1.94, F130 2.06, F131 2.24"}, "bonds_that_tie_it_to_the_surface_Å": {"Zn145": [1.94, 2.06, 2.24]}, "ligands'_bonds_to_metal_atoms_Å": ["acac: O147–Zn145 1.90, O153–Zn44 2.03, O153–Zn145 2.04"], "rise_from_its_starting_place_Å": 0.3, "bader_charges_e": {"Zn145": 1.47, "O147": -1.21, "O153": -1.24, "sum over the ligands": -0.62}, "gap_eV": {"r²SCAN+rVV10": 2.74, "HSE06-D3(BJ)": 3.69}, "band_edges_from_the_vacuum_eV": {"r²SCAN+rVV10": {"highest_filled": -6.42, "lowest_empty": -3.68}, "HSE06-D3(BJ)": {"highest_filled": -6.9, "lowest_empty": -3.21}}, "dipole_e_Å": 0.76, "positions_Å": "Zn44 9.95 9.39 14.00; F130 13.14 6.41 15.10; F131 13.14 9.20 15.08; Zn145 11.80 7.68 16.03; F146 10.43 6.32 15.79; O147 12.36 7.95 17.83; C148 11.79 8.77 18.61; C149 12.32 8.78 20.01; C150 10.72 9.63 18.28; C151 10.10 9.82 17.05; C152 8.99 10.81 16.95; O153 10.43 9.19 15.97; H154 11.83 9.52 20.64; H155 13.39 8.97 19.98; H156 12.18 7.78 20.44; H157 10.35 10.25 19.09; H158 8.12 10.35 16.47; H159 9.29 11.65 16.32; H160 8.71 11.21 17.92"}, {"state": "Hacac", "formula": "C₅H₈O₂", "bonded_neighbours_Å": {"H1": "O8 1.03"}, "bader_charges_e": {"H1": 0.65, "O8": -1.2}}, {"state": "HF", "formula": "HF", "bonded_neighbours_Å": {"H1": "F2 0.92"}, "bader_charges_e": {"H1": 0.72, "F2": -0.72}}, {"state": "the surface without its Zn atom and 2 F", "formula": "Zn₄₈F₉₆", "bonded_neighbours_Å": {"F100": "Zn43 2.00, Zn44 2.00, Zn24 2.08", "F130": "Zn24 1.93, Zn22 1.93", "F131": "Zn24 1.93, Zn26 1.93", "Zn43": "F87 1.96, F100 2.00, F97 2.00, F120 2.00, F123 2.00", "Zn44": "F91 1.96, F103 2.00, F100 2.00, F123 2.00, F126 2.00"}, "gap_eV": {"r²SCAN+rVV10": 3.8, "HSE06-D3(BJ)": 5.56}, "dipole_e_Å": -0.01, "positions_Å": "Zn43 9.97 6.24 13.81; Zn44 9.97 9.36 13.81; F100 11.21 7.80 13.89; F130 13.21 6.24 15.13; F131 13.22 9.36 15.13"}, {"state": "ZnF(acac)", "formula": "ZnC₅H₇O₂F", "bonded_neighbours_Å": {"Zn1": "F2 1.76, O3 1.90, O9 1.90"}, "bader_charges_e": {"Zn1": 1.37, "F2": -0.73, "O3": -1.22, "O9": -1.22}, "homo_lumo_gap_eV": {"r²SCAN+rVV10": 3.91, "HSE06-D3(BJ)": 4.74}, "positions_Å": "Zn1 10.63 10.22 7.35; F2 11.69 10.92 6.13; O3 8.87 10.70 7.89; C4 8.24 10.07 8.80; C5 6.87 10.59 9.09; C6 8.73 8.97 9.52; C7 9.99 8.38 9.37; C8 10.38 7.21 10.22; O9 10.89 8.76 8.54; H10 6.28 10.56 8.17; H11 6.94 11.63 9.39; H12 6.36 10.02 9.87; H13 8.08 8.54 10.27; H14 10.63 6.37 9.57; H15 9.59 6.92 10.91; H16 11.28 7.46 10.78"}, {"state": "ZnF₂", "formula": "ZnF₂", "bonded_neighbours_Å": {"Zn1": "F3 1.71, F2 1.71"}, "bader_charges_e": {"Zn1": 1.36, "F3": -0.68}}, {"state": "Sn(acac)₂", "formula": "SnC₁₀H₁₄O₄", "bonded_neighbours_Å": {"Sn1": "O8 2.15, O22 2.15, O2 2.26, O16 2.26"}, "bader_charges_e": {"Sn1": 1.45, "O22": -1.25}}, {"state": "SnF(acac)", "formula": "SnC₅H₇O₂F", "bonded_neighbours_Å": {"Sn1": "F2 1.96, O9 2.13, O3 2.13"}, "bader_charges_e": {"Sn1": 1.44, "F2": -0.76, "O9": -1.25}}]}, "run_times": ["r²SCAN+rVV10 relaxation in our DFT code, with the learned potential PET-MAD choosing the steps, 5 runs (144 to 160 atoms): 62 to 665 s each on 16 vCPUs (AMD EPYC, Intel Xeon).", "r²SCAN+rVV10 single point in our DFT code, with a search for lower electronic states, 5 runs (144 to 160 atoms): 62 to 324 s each on 16 vCPUs (AMD EPYC, Intel Xeon).", "search for low forms with the learned potential PET-MAD and D3(BJ), 6 runs (144 to 160 atoms): 1,535 to 5,389 s each on 16 vCPUs (AMD EPYC, Intel Xeon).", "rev-vdW-DF2 single point in our DFT code, with a search for lower electronic states, 4 runs (144 to 160 atoms): 82 to 203 s each on 16 vCPUs (Intel Xeon).", "RPBE single point in our DFT code, with a search for lower electronic states, 4 runs (144 to 160 atoms): 43 to 118 s each on 16 vCPUs (AMD EPYC, Intel Xeon).", "HSE06-D3(BJ) single point in our DFT code, with a search for lower electronic states, 4 runs (144 to 160 atoms): 328 to 779 s each on 16 vCPUs (AMD EPYC, Intel Xeon).", "ωB97M-V single point in our DFT code, with a search for lower electronic states, 3 runs (144 to 147 atoms): 1,286 to 1,938 s each on 16 vCPUs (AMD EPYC, Intel Xeon).", "a run of our DFT code that needed more memory (160 atoms): 1,156 s on 16 vCPUs (AMD EPYC).", "ωB97M-V single point in our DFT code, with a search for lower electronic states (160 atoms): 2,250 s on 32 vCPUs (Intel Xeon).", "search for a molecule's low forms with the learned potential OrbMol-v2, 6 runs (2 to 29 atoms): 10 to 932 s each on 8 vCPUs (AMD EPYC).", "r²SCAN+rVV10 relaxation of a molecule in our DFT code, with the learned potential OrbMol-v2 choosing the steps, 6 runs (2 to 29 atoms): 12 to 823 s each on 16 vCPUs (AMD EPYC).", "r²SCAN+rVV10 single point of a molecule in our DFT code, with a search for lower electronic states, 4 runs (2 to 16 atoms): 30 to 53 s each on 8 vCPUs (AMD EPYC).", "rev-vdW-DF2 single point of a molecule in our DFT code, with a search for lower electronic states, 4 runs (2 to 16 atoms): 16 to 34 s each on 8 vCPUs (AMD EPYC).", "RPBE single point of a molecule in our DFT code, with a search for lower electronic states, 4 runs (2 to 16 atoms): 9 to 20 s each on 8 vCPUs (AMD EPYC).", "HSE06-D3(BJ) single point of a molecule in our DFT code, with a search for lower electronic states, 4 runs (15 to 29 atoms): 13 to 19 s each on one H200.", "ωB97M-V single point of a molecule in our DFT code, with a search for lower electronic states, 4 runs (15 to 29 atoms): 20 to 29 s each on one H200.", "HSE06-D3(BJ) single point of a molecule in our DFT code, with a search for lower electronic states, 2 runs (2 to 3 atoms): 19 to 22 s each on 8 vCPUs (AMD EPYC).", "ωB97M-V single point of a molecule in our DFT code, with a search for lower electronic states, 2 runs (2 to 3 atoms): 60 to 66 s each on 8 vCPUs (AMD EPYC).", "r²SCAN+rVV10 single point of a molecule in our DFT code, with a search for lower electronic states, 2 runs (16 to 29 atoms): 31 to 47 s each on 16 vCPUs (AMD EPYC).", "rev-vdW-DF2 single point of a molecule in our DFT code, with a search for lower electronic states, 2 runs (16 to 29 atoms): 24 to 32 s each on 16 vCPUs (AMD EPYC).", "RPBE single point of a molecule in our DFT code, with a search for lower electronic states, 2 runs (16 to 29 atoms): 16 to 17 s each on 16 vCPUs (AMD EPYC).", "r²SCAN+rVV10 single point of the bulk crystal in our DFT code, with a search for lower electronic states (6 atoms): 3 s on 16 vCPUs (AMD EPYC).", "rev-vdW-DF2 single point of the bulk crystal in our DFT code, with a search for lower electronic states (6 atoms): 4 s on 16 vCPUs (AMD EPYC).", "RPBE single point of the bulk crystal in our DFT code, with a search for lower electronic states (6 atoms): 3 s on 16 vCPUs (AMD EPYC).", "HSE06-D3(BJ) single point of the bulk crystal in our DFT code, with a search for lower electronic states (6 atoms): 47 s on 16 vCPUs (AMD EPYC).", "ωB97M-V single point of the bulk crystal in our DFT code, with a search for lower electronic states (6 atoms): 15 s on one H200."]}